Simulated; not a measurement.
{"formula": "Nd2Cu2O5", "space_group": "Pbam", "property": "infrared spectrum", "method": {"name": "r²SCAN, from the harmonic vibrations at Γ and the Born charges, with those charges from Berry phases, and with the electronic permittivity in HSE06", "program": "our DFT code", "known_error": "In our tests of r²SCAN on 200 measured infrared and Raman lines of 41 crystals, half of the frequencies were within 1.6% and nine in ten within 7%, soft ones worst, but no intensity was compared with a measurement; none of those tests used our PAW files with 4f in the core or was on a magnet."}, "notes": ["In our tests HSE06's electronic permittivity was 5% below the measured one in MnO, and 7 to 25% below PBEsol+U's in four oxides.", "By symmetry, the optical modes are 8Ag + 8B1g + 4B2g + 4B3g, seen in Raman spectra alone; 4B1u + 9B2u + 9B3u, seen in infrared spectra alone; and 5Au, seen in neither.", "Only a few kinds of bond are examined in naming a mode's motion, so it may also stretch others.", "The lines are at their harmonic, transverse frequencies. Stability away from Γ wasn't calculated. Intensities are areas, averaged over directions and for a mole of the formula as it's written. A relative one has the largest as 100, and is null where symmetry forbids the line. Brackets give the direction of the field that is absorbed. Only the main shares of the kinetic energy are given.", "The remaining notes are on the crystal's structure and ground state.", "Nd is calculated as trivalent, with its 4f electrons held in the core, so their moment and levels are left out. Its PAW file is pslibrary's, regenerated with an added f projector that was set by agreement with VASP.", "r²SCAN can choose the wrong magnetic order, or give one to a crystal that really has none."], "caution": "Some of these results are doubtful; see the notes after them.", "structure": {"cell": {"a": 5.666, "b": 10.08, "c": 3.769}, "sites": [["Nd", "4g", 0.1505, 0.1491, 0], ["Cu", "4h", 0.1902, 0.4053, 0.5], ["O", "2b", 0, 0, 0.5], ["O", "4g", 0.2231, 0.3998, 0], ["O", "4h", 0.0857, 0.7067, 0.5]], "relaxed_in": "r²SCAN", "starting_structure": "a measured one from the Crystallography Open Database"}, "values": {"infrared_active_lines": 22, "strongest_line_cm-1": 338, "its_intensity_km_per_mol": 776, "total_intensity_km_per_mol": 6217, "highest_polar_longitudinal_frequency_cm-1": 739, "lines": [{"frequency_cm-1": 66, "symmetry": "Au", "relative_intensity": null, "raman_active": false, "kinetic_energy": "Nd 85%"}, {"frequency_cm-1": 71, "symmetry": "Ag", "relative_intensity": null, "raman_active": true, "kinetic_energy": "Nd 81%, Cu 17%"}, {"frequency_cm-1": 76, "symmetry": "B3g", "relative_intensity": null, "raman_active": true, "kinetic_energy": "Nd 97%"}, {"frequency_cm-1": 86, "symmetry": "B2g", "relative_intensity": null, "raman_active": true, "kinetic_energy": "Nd 88%"}, {"frequency_cm-1": 103, "symmetry": "B2u (∥ b)", "relative_intensity": 0, "raman_active": false, "kinetic_energy": "Cu 52%, Nd 33%, O 15%"}, {"frequency_cm-1": 125, "symmetry": "B1g", "relative_intensity": null, "raman_active": true, "kinetic_energy": "Cu 60%, Nd 38%"}, {"frequency_cm-1": 138, "symmetry": "B3u (∥ a)", "relative_intensity": 0, "raman_active": false, "kinetic_energy": "Nd 65%, Cu 33%"}, {"frequency_cm-1": 138, "symmetry": "B1g", "relative_intensity": null, "raman_active": true, "kinetic_energy": "Nd 76%"}, {"frequency_cm-1": 139, "symmetry": "B3u (∥ a)", "relative_intensity": 13, "raman_active": false, "kinetic_energy": "Nd 47%, Cu 45%"}, {"frequency_cm-1": 143, "symmetry": "Ag", "relative_intensity": null, "raman_active": true, "kinetic_energy": "Nd 62%, Cu 30%"}, {"frequency_cm-1": 155, "symmetry": "B2u (∥ b)", "relative_intensity": 50, "raman_active": false, "kinetic_energy": "Cu 42%, Nd 40%, O 18%"}, {"frequency_cm-1": 160, "symmetry": "Au", "relative_intensity": null, "raman_active": false, "kinetic_energy": "Cu 67%, O 20%"}, {"frequency_cm-1": 160, "symmetry": "Ag", "relative_intensity": null, "raman_active": true, "kinetic_energy": "Cu 76%, Nd 19%"}, {"frequency_cm-1": 161, "symmetry": "B1u (∥ c)", "relative_intensity": 50, "raman_active": false, "kinetic_energy": "Cu 43%, Nd 41%, O 16%"}, {"frequency_cm-1": 171, "symmetry": "B2g", "relative_intensity": null, "raman_active": true, "kinetic_energy": "Cu 67%, O 22%"}, {"frequency_cm-1": 179, "symmetry": "B3u (∥ a)", "relative_intensity": 29, "raman_active": false, "kinetic_energy": "Cu 58%, Nd 22%, O 20%"}, {"frequency_cm-1": 190, "symmetry": "B2u (∥ b)", "relative_intensity": 19, "raman_active": false, "kinetic_energy": "Nd 59%, Cu 28%"}, {"frequency_cm-1": 191, "symmetry": "B3g", "relative_intensity": null, "raman_active": true, "kinetic_energy": "Cu 84%, O 16%"}, {"frequency_cm-1": 196, "symmetry": "B1g", "relative_intensity": null, "raman_active": true, "kinetic_energy": "Nd 60%, Cu 39%"}, {"frequency_cm-1": 210, "symmetry": "Ag", "relative_intensity": null, "raman_active": true, "kinetic_energy": "O 39%, Cu 36%, Nd 24%"}, {"frequency_cm-1": 215, "symmetry": "B3u (∥ a)", "relative_intensity": 32, "raman_active": false, "kinetic_energy": "O 93%"}, {"frequency_cm-1": 218, "symmetry": "B1g", "relative_intensity": null, "raman_active": true, "kinetic_energy": "Cu 64%, Nd 18%, O 18%"}, {"frequency_cm-1": 225, "symmetry": "Ag", "relative_intensity": null, "raman_active": true, "kinetic_energy": "O 89%"}, {"frequency_cm-1": 226, "symmetry": "B2u (∥ b)", "relative_intensity": 22, "raman_active": false, "kinetic_energy": "O 92%"}, {"frequency_cm-1": 267, "symmetry": "B2u (∥ b)", "relative_intensity": 100, "raman_active": false, "kinetic_energy": "O 77%, Cu 21%"}, {"frequency_cm-1": 283, "symmetry": "B3u (∥ a)", "relative_intensity": 24, "raman_active": false, "kinetic_energy": "O 98%"}, {"frequency_cm-1": 305, "symmetry": "Ag", "relative_intensity": null, "raman_active": true, "kinetic_energy": "O 87%"}, {"frequency_cm-1": 310, "symmetry": "B1g", "relative_intensity": null, "raman_active": true, "kinetic_energy": "O 98%"}, {"frequency_cm-1": 320, "symmetry": "B3g", "relative_intensity": null, "raman_active": true, "kinetic_energy": "O 95%"}, {"frequency_cm-1": 321, "symmetry": "Au", "relative_intensity": null, "raman_active": false, "kinetic_energy": "O 95%"}, {"frequency_cm-1": 323, "symmetry": "B1u (∥ c)", "relative_intensity": 89, "raman_active": false, "kinetic_energy": "O 90%"}, {"frequency_cm-1": 325, "symmetry": "B2g", "relative_intensity": null, "raman_active": true, "kinetic_energy": "O 87%"}, {"frequency_cm-1": 332, "symmetry": "B2u (∥ b)", "relative_intensity": 13, "raman_active": false, "kinetic_energy": "O 82%, Cu 17%"}, {"frequency_cm-1": 338, "symmetry": "B3u (∥ a)", "relative_intensity": 100, "raman_active": false, "kinetic_energy": "O 81%, Cu 19%"}, {"frequency_cm-1": 358, "symmetry": "B1g", "relative_intensity": null, "raman_active": true, "kinetic_energy": "O 93%"}, {"frequency_cm-1": 361, "symmetry": "Ag", "relative_intensity": null, "raman_active": true, "kinetic_energy": "O 82%, Cu 17%"}, {"frequency_cm-1": 380, "symmetry": "B1u (∥ c)", "relative_intensity": 61, "raman_active": false, "kinetic_energy": "O 91%"}, {"frequency_cm-1": 381, "symmetry": "Au", "relative_intensity": null, "raman_active": false, "kinetic_energy": "O 91%"}, {"frequency_cm-1": 388, "symmetry": "B3u (∥ a)", "relative_intensity": 47, "raman_active": false, "kinetic_energy": "O 96%"}, {"frequency_cm-1": 405, "symmetry": "B2u (∥ b)", "relative_intensity": 2, "raman_active": false, "kinetic_energy": "O 95%"}, {"frequency_cm-1": 422, "symmetry": "B1g", "relative_intensity": null, "raman_active": true, "kinetic_energy": "O 83%"}, {"frequency_cm-1": 453, "symmetry": "B3u (∥ a)", "relative_intensity": 5, "raman_active": false, "kinetic_energy": "O 97%", "motion": "stretches Cu–O"}, {"frequency_cm-1": 478, "symmetry": "Ag", "relative_intensity": null, "raman_active": true, "kinetic_energy": "O 88%", "motion": "stretches Cu–O"}, {"frequency_cm-1": 495, "symmetry": "B2u (∥ b)", "relative_intensity": 6, "raman_active": false, "kinetic_energy": "O 99%", "motion": "stretches Cu–O"}, {"frequency_cm-1": 541, "symmetry": "B2u (∥ b)", "relative_intensity": 18, "raman_active": false, "kinetic_energy": "O 93%", "motion": "stretches Cu–O"}, {"frequency_cm-1": 542, "symmetry": "B3u (∥ a)", "relative_intensity": 25, "raman_active": false, "kinetic_energy": "O 89%", "motion": "stretches Cu–O"}, {"frequency_cm-1": 551, "symmetry": "B1g", "relative_intensity": null, "raman_active": true, "kinetic_energy": "O 94%", "motion": "stretches Cu–O"}, {"frequency_cm-1": 668, "symmetry": "B3g", "relative_intensity": null, "raman_active": true, "kinetic_energy": "O 86%", "motion": "stretches Cu–O"}, {"frequency_cm-1": 669, "symmetry": "B2g", "relative_intensity": null, "raman_active": true, "kinetic_energy": "O 86%", "motion": "stretches Cu–O"}, {"frequency_cm-1": 675, "symmetry": "Au", "relative_intensity": null, "raman_active": false, "kinetic_energy": "O 86%", "motion": "stretches Cu–O"}, {"frequency_cm-1": 675, "symmetry": "B1u (∥ c)", "relative_intensity": 96, "raman_active": false, "kinetic_energy": "O 86%", "motion": "stretches Cu–O"}]}, "ground_state": {"method": "r²SCAN", "program": "our DFT code", "energy_above_hull_meV_per_atom": 31, "magnetic_order_without_4f_moments": "antiferromagnetic"}, "notes_on_the_results": {"notes": ["The second strongest line, at 267 cm⁻¹, is 100% as strong as the strongest, so a small error could make them change places.", "The Born charges, as means over directions and each element's atoms, are 4.16 for Nd, 1.71 for Cu and −2.35 for O. A line's dipole needn't follow from the mean Born charges, since their principal values run from 0.99 to 2.10 for Cu and from −2.98 to −1.74 for O.", "The remaining notes are on the crystal's structure and ground state.", "Another structure of this formula, one from Alexandria in space group C2/m, lies 5 meV per atom below the crystal.", "Without a U, the gap in r²SCAN of a compound with moments on an open d shell can be several times too narrow."]}, "run_times": {"this_property": ["Our DFT code, r²SCAN finite-difference Γ-point phonons with their ground state (36 atoms, 48 k-points, spin-polarised): 78 min on 16 vCPUs (Intel Xeon).", "Our DFT code, r²SCAN single point with Berry-phase polarisation, 19 runs (36 atoms, 140 k-points, spin-polarised): 99 s to 7.0 min each on 16 vCPUs (Intel Xeon), summing to 83 min.", "Our DFT code, HSE06 single point (36 atoms, 24 k-points, spin-polarised): 24 min on 16 vCPUs (Intel Xeon).", "Our DFT code, HSE06 DFPT permittivity and Born charges with their ground state (36 atoms, 24 k-points, spin-polarised): 66 min on 32 vCPUs (Intel Xeon).", "Together these used 84 vCPU-hours."]}}